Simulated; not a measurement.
{"formula": "Ca2Pt4InAl3", "space_group": "P-4m2", "property": "orbital make-up of the electronic states", "method": {"name": "r²SCAN, with Löwdin's projections of the states", "program": "our DFT code", "known_error": "In our tests on 61 crystals, our DFT code and VASP agreed within 0.05 eV on a centre and 1 point on a share nine times in ten, but another choice of orbitals often changes a share by 10 to 60% of itself, and typically moves a centre by 0.1 eV, or by 0.3 for an early metal's d and 0.7 for a metal's p."}, "notes": ["Our DFT code projects the states on free atoms' orbitals, made orthogonal by Löwdin's method, and our own script averages over energy, so counts and shares are approximate.", "A shell's centre is the mean energy of the middle 80% of its filled states, over all its element's atoms, and its marks are the means around their 10% and 90% points. Its count includes its share of the bonds, so a formally empty shell has one too.", "Energies are from the Fermi level, and states are counted down to −12 eV, or −17 for In 5s, In 5p and Al 3p. A shell may have gaps between its marks, so its centre is a mean and needn't be a level. Weight in a distant band can pull a mark far out, and the centre too.", "Densities of states are of both spins, and are converged to about 5%, except beside narrow peaks and in dips. Those at the Fermi level are averaged over about 0.1 eV, so beside a steep edge they take in its tail.", "The rest of the states lies in shells that aren't named, such as most elements' outer s, or in no orbital, as between the atoms. Most metals' empty p shells aren't projected on, so their neighbours' counts and shares take in part of that weight.", "The empty d shell of Ca is projected on for the shares, and not for the counts.", "The d shell of Ca is wide enough to take in part of the neighbours' states, so its weight at the Fermi level can be too high.", "These states are calculated without spin–orbit coupling, which would split In 5p and Pt 5d."], "structure": {"cell": {"a": 4.365, "c": 10.27}, "sites": [["Ca", "2g", 0, 0.5, 0.2382], ["Pt", "1a", 0, 0, 0], ["Pt", "1b", 0.5, 0.5, 0], ["Pt", "2g", 0, 0.5, 0.6449], ["In", "1c", 0.5, 0.5, 0.5], ["Al", "1d", 0, 0, 0.5], ["Al", "2g", 0, 0.5, 0.882]], "relaxed_in": "r²SCAN", "starting_structure": "a calculated one from the Alexandria database"}, "values": {"filled_shells": {"Pt 5d": {"electrons_per_atom": 9.2, "centre_eV": -3.73, "lower_mark_eV": -5.3, "upper_mark_eV": -2.4}, "In 5s": {"electrons_per_atom": 1.2, "centre_eV": -6.22, "lower_mark_eV": -8.9, "upper_mark_eV": -1.5}, "In 5p": {"electrons_per_atom": 2.3, "centre_eV": -3.61, "lower_mark_eV": -7.1, "upper_mark_eV": -0.4}, "Al 3p": {"electrons_per_atom": 2.3, "centre_eV": -3.49, "lower_mark_eV": -6.7, "upper_mark_eV": -0.5}}, "states_at_the_fermi_level_per_eV_per_atom": 0.42, "mean_states_per_eV_per_atom_in_ranges_from_the_fermi_level": {"−1.5 to 0 eV": 0.35, "−0.3 to 0 eV": 0.46, "0 to 0.3 eV": 0.45, "0 to 1.5 eV": 0.43}, "shares_at_the_fermi_level_percent": {"Al 3p": 28, "Pt 5d": 27, "Ca 3d": 14, "In 5p": 11, "In 5s": 1, "the rest": 19}, "states_at_the_fermi_level_per_eV_per_atom_of_its_element": {"Ca 3d": 0.29, "Pt 5d": 0.28, "In 5s": 0.051, "In 5p": 0.48, "Al 3p": 0.39}}, "ground_state": {"method": "r²SCAN", "program": "our DFT code", "energy_above_hull_meV_per_atom": 51, "magnetic_order": "none"}, "notes_on_the_results": {"notes": ["Within 1.5 eV of the Fermi level the density of states, per eV and atom and averaged over about 0.1 eV, is highest (0.51) at +0.35 eV. Within 1.5 eV of the Fermi level it is lowest (0.27) at −1.35 eV."]}, "run_times": {"this_property": ["Our DFT code, r²SCAN single point with density of states, 2 runs (10 atoms, 256 k-points, 1,575-point k-mesh for the density of states): 24 to 27 s each on 16 vCPUs (AMD EPYC).", "Of these, the runs added for the analysis of the shells (methods run: r²SCAN) used 6.4 vCPU-minutes.", "Of these, the runs added for the analysis of the Fermi level (methods run: r²SCAN) used 7.2 vCPU-minutes.", "A calculation may also rest on runs that weren't added for it."]}}